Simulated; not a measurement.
{"formula": "MnAlGe", "space_group": "Cm", "property": "optical response and colour of a metal", "method": {"name": "r²SCAN", "program": "dft", "known_error": "In our tests on 21 metals, its reflectance near 633 nm missed the measured one by 4 percentage points in the median, but by 19 to 28 in copper, TiN and AuAl₂, and in an earlier test by 38 in VN."}, "notes": ["The spectrum is that of independent particles, without local fields or spin–orbit coupling. The free electrons' damping isn't calculated, but taken as 0.1 eV. The transitions between bands are smeared by 0.1 eV, and their lifetimes, which would smooth peaks and dips, are left out.", "A reflectance is a flat surface's at normal incidence, and the colour is that of its mirror reflection in daylight. They and ε are means over polarisations. The film is free-standing and has that mean ε, and the sunlight is AM1.5G. The sphere is far smaller than the wavelength, and a value for a range is a mean over photon energy. The dip is the lowest clear local minimum from 390 to 750 nm, and its place is only rough.", "These are the figures of the magnetic order that is given, and can change much with that order. The plasma energy and colour can be far off if the moments are false.", "The lowest plasmon is taken as the first energy at which ε₁ rises through zero with an ε₂ under 2, or under 5 if that zero is sharp. The strongest peak of energy loss can lie far higher. Over 8 eV ε₁ often grazes zero, so the plasmon can be many eV wide, and another zero could have counted. Its energy hasn't been tested against measurement.", "The remaining notes are on the crystal's structure and ground state.", "The crystal's structure is within 0.1 Å of space group Imm2.", "r²SCAN can give a metal moments that are too large, or that the real one lacks, and can choose the wrong order."], "caution": "The crystal's structure or ground state is in some doubt; see the notes after the results.", "values": {"unscreened_plasma_energy_of_free_electrons_eV": 3.93, "least_unscreened_plasma_energy_over_polarisations_eV": 2.41, "polarisation_of_plasmon_and_onset": "in the direction in which the crystal conducts best", "lowest_plasmon_eV": 18.72, "interband_onset_eV": null, "reflectance_percent": {"450 nm": 56, "550 nm": 54, "633 nm": 54, "650 nm": 55}, "permittivity_at_633_nm": {"ε1": 6.3, "ε2": 25}, "dip_in_reflectance": {"wavelength_nm": 610, "reflectance_percent": 53}, "interband_ε2": {"0.5 eV": 23, "0.75 eV": 34, "1 eV": 36, "1.25 eV": 39, "1.5 eV": 32, "2 eV": 24, "3 eV": 25, "5 eV": 13}, "colour_CIELAB": {"L*": 78, "a*": 1, "b*": -2, "C*": 2}, "sunlight_absorbed_by_an_opaque_piece_percent": 42, "daylight_through_a_10_nm_film_percent": 17, "width_of_hyperbolic_range_eV": 0.2, "absorption_of_a_small_sphere_in_water_um2_per_um3": {"400 to 700 nm": 9.0, "700 to 1350 nm": 3.5}, "mean_interband_ε2_from_800_to_2500_nm": 34}, "structure": {"cell": {"a": 8.858, "b": 3.008, "c": 3.466, "beta": 112.6}, "sites": [["Mn", "2a", 0, 0, 0], ["Al", "2a", 0.3338, 0, 0.3321], ["Ge", "2a", 0.659, 0, 0.6604]], "relaxed_in": "r²SCAN", "starting_structure": "a guess, made by putting other elements into another crystal's structure, and relaxing or resizing it with learned potentials"}, "ground_state": {"method": "r²SCAN", "program": "dft", "energy_above_hull_meV_per_atom": 146, "magnetic_order": "antiferromagnetic"}, "notes_on_the_results": {"notes": ["The free electrons' plasma energy is 3.93 eV (5.6 along b, 3.0 along c and 2.4 perpendicular to the bc plane). The plasmon is given for light polarised in the direction in which the crystal conducts best. That polarisation's ε₁ first rises through zero at 0.97 eV, but with an ε₂ of 35 that is too damped to count as a plasmon. The lowest zero that is sharp, or has little loss, is the plasmon at 18.72 eV.", "Up to 8 eV, the mean ε₂ of the transitions between bands has a local peak of 40 at 1.2 eV. For light polarised in the direction in which the crystal conducts best, the ε₂ of the transitions between bands is already over 1 at 0.3 eV, the lowest energy that is looked at, so no onset is given. A clear window, in which it stays under 1 just above the plasmon, is looked for only where the plasmon lies under 5 eV.", "At 633 nm, depending on the polarisation, the reflectance runs from 52 to 55%, a contrast of 3 points.", "The absorption of a small sphere of it in water has no strong, clear peak between 0.5 and 5 eV, but rises to 40 μm² per μm³ by 5 eV. The sphere's plasmon needs ε₁ near −3.5 and a small ε₂.", "From 0.42 eV to 0.62 eV the crystal is hyperbolic: ε₁ is negative for one polarisation and positive for another, and in both larger in size than ε₂. The loss matters least at 0.51 eV, where ε is −75 + 47i along b and 41 + 33i along a. Its lower end is set by the positive ε₁, and just beyond it ε is 28 + 29i at 9° from a. Its upper end is set by the negative ε₁, and just beyond it ε is −37 + 38i along b.", "The remaining notes are on the crystal's structure and ground state.", "The crystal's relaxation began in space group I4mm with 3 atoms in the primitive cell, and didn't keep that symmetry.", "Another structure of this formula, a measured one (COD 9008318) in space group P4/nmm, lies 126 meV per atom below the crystal."]}, "run_times": {"this_property": ["r²SCAN single point with independent-particle optics (6 atoms, 1,152 k-points, 37 empty bands, spin-polarised): 14 min on 16 vCPUs (AMD EPYC)."]}}